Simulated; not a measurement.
{"material": "amorphous SiO₂/largely crystalline HfO₂ with an oxide layer of 50% Ba and 50% W", "family": "dipole layers between amorphous silica and largely crystalline hafnia", "design": {"dopant": "Ba", "codopant": "W", "share": 50}, "added_cations_1e14_per_cm2": {"Ba": 3.63, "W": 3.63}, "method": "Learned potentials made this structure. NEP89 quenched the two films, and PET-MAD relaxed them, and then, with every mass set to 25 u, melted the middle of the stack at 5000 K, held it at 3200 K for 4.5 ps, cooled it to 1400 K in 9 ps and then to 100 K, and relaxed it. r²SCAN at 500 eV (PAW, Γ point, dipole correction) then relaxed it for up to 12 steps, towards 0.12 eV/Å. Atoms tagged 0 stayed where the potentials put them, and those tagged 2 moved as one body. The undoped stacks' and crystalline oxides' values were calculated beforehand in the DFT code, with the same PAW files. A threshold shift is the vacuum step of a blank, which is the same stack with a layer of HfO₂, less this stack's.", "check_against_measurements": "This method missed its check: for six elements, differences between mean shifts were 0.32 V off, where 0.25 was allowed and predicting no change gives 0.44. That supports a large change's direction, and not its size. The other quantities are unchecked. No measured shift was compared for Ba. No measured shift was compared for W.", "limits": "There is no silicon channel, gate metal or fixed charge, and the layer was put at the interface by hand. The potentials have no explicit long-range electrostatics. PET-MAD's energies favour large dipoles more than r²SCAN's do, so it probably exaggerates differences between layers. The slab's free faces can set its gap. The melt's height is fixed by an assumed volume for each oxide, which the added thickness mostly repeats.", "note": "This is one small glass. Its step scatters from glass to glass by 0.6 to 1.2 V, depending on the layer, so only the mean of many is a prediction. A state's shares are as the DFT code divides it among the atoms, and another division would give other shares.", "zero_of_the_shifts": "The blank only adds HfO₂ to HfO₂, which should shift nothing, yet its vacuum step lies 0.26 ± 0.05 V from that of the stack with no layer, for an unknown cause. So the zero of these shifts is unsure by about that much, and those from the blank were mostly more negative than the measured ones.", "threshold_shift_of_all_cells_V": {"mean": -0.804, "standard_error": 0.086, "cells": 128, "mean_from_the_stack_with_no_layer": -0.54}, "r2SCAN": {"vacuum_step_hafnia_less_silica_eV": -0.475, "slab_gap_eV": 3.331, "highest_filled_state_shares": {"Si": 0.0, "O": 0.95, "Hf": 0.05, "W": 0.0, "Ba": 0.0}, "lowest_empty_state_shares": {"Si": 0.02, "O": 0.38, "Hf": 0.02, "W": 0.57, "Ba": 0.01}, "threshold_shift_V": -1.437, "largest_force_left_eV_per_angstrom": 0.121, "dopants": {"Ba": {"effective_coordination_number": 7.13, "oxygen_bond_angstrom": 2.761, "share_of_its_oxygens_on_Si": 0.26, "share_of_its_oxygens_on_Hf": 0.48}, "W": {"effective_coordination_number": 4.25, "oxygen_bond_angstrom": 1.823, "share_of_its_oxygens_on_Si": 0.26, "share_of_its_oxygens_on_Hf": 0.37}}, "Si_O_Si_bridges": 46, "oxygens_on_one_Si": 5, "O_O_bonds": 0}, "structure_from_the_learned_potentials": {"cell_angstrom": [10.5, 10.5, 30.0], "elements": "Si Si O O O O Si Si O Si Si Si O O Si O O O O O Si Si Si O Si Si O O Si Si O Si O O O O O Si Si O O O O O O O O O O O Si O Si O O O Si O O O Si O O O O O O O O Si Si O O O O O O O O Hf Hf O Hf Hf O O Hf O O Hf Hf O O O Hf O O O O O O O Hf O O Hf Hf Hf Hf O O Hf Hf O O O Hf Hf O O O O O O Hf O O Hf Hf O O O O Hf O O Hf O O O Hf O Hf O O O W O O O O O O Ba O Ba W O O O O W W Ba O O Ba O", "tags": "010100010111011111010101011000001110111100011011101101011010000110011010122222112222222112211212121211111112222112212221112122121212211111221111111111111111111111111111", "positions_angstrom": [[0.085, 1.847, 6.191], [0.316, 9.62, 9.647], [5.733, 1.923, 8.854], [9.972, 3.714, 9.824], [9.48, 2.924, 5.56], [9.494, 8.159, 6.131], [8.336, 3.964, 6.187], [0.955, 1.303, 11.528], [6.788, 7.422, 5.902], [9.923, 5.106, 10.659], [6.78, 1.399, 9.934], [2.535, 9.234, 11.773], [6.843, 3.628, 5.612], [3.001, 5.192, 10.718], [5.297, 9.202, 10.683], [4.3, 3.511, 12.254], [5.783, 8.691, 12.268], [10.043, 1.255, 12.384], [8.656, 5.58, 6.083], [8.379, 9.538, 12.706], [0.212, 9.227, 6.482], [2.234, 6.628, 10.282], [4.4, 2.756, 8.459], [7.76, 6.938, 13.031], [8.275, 7.118, 6.563], [8.489, 7.586, 9.681], [0.489, 0.705, 10.045], [4.267, 8.167, 5.12], [3.259, 9.254, 5.87], [3.869, 7.798, 8.238], [1.657, 8.867, 5.759], [5.261, 3.991, 5.874], [7.14, 2.531, 16.539], [7.291, 7.952, 10.68], [1.952, 0.267, 12.221], [4.216, 2.88, 5.248], [6.443, 2.694, 13.824], [7.995, 5.313, 12.947], [7.396, 8.33, 12.263], [3.583, 2.964, 9.78], [1.594, 2.156, 5.642], [10.28, 0.24, 5.995], [2.362, 7.375, 8.666], [4.908, 8.122, 9.49], [0.726, 6.061, 10.501], [8.092, 7.309, 8.184], [8.31, 1.635, 9.388], [1.702, 2.799, 11.517], [6.532, 2.276, 11.273], [3.715, 9.208, 7.441], [5.935, 3.244, 12.409], [6.379, 10.347, 10.226], [5.203, 6.975, 5.799], [5.86, 7.559, 15.593], [8.313, 3.641, 7.768], [8.462, 1.027, 14.429], [9.391, 0.15, 13.408], [0.012, 2.103, 7.793], [9.408, 8.878, 9.955], [4.516, 6.73, 7.239], [3.172, 1.799, 5.919], [5.078, 5.465, 5.174], [3.427, 1.845, 7.53], [1.31, 8.892, 10.674], [9.389, 4.874, 12.197], [3.462, 0.288, 5.363], [4.916, 3.97, 7.486], [2.98, 7.519, 11.426], [3.893, 9.879, 11.091], [9.313, 2.744, 8.661], [3.082, 3.618, 11.135], [0.502, 9.185, 8.101], [6.267, 0.962, 19.086], [4.243, 4.286, 23.067], [1.766, 2.531, 24.825], [4.575, 6.036, 24.879], [9.825, 2.528, 24.88], [1.766, 6.033, 24.826], [0.56, 6.092, 21.189], [7.318, 5.918, 19.353], [3.132, 9.533, 23.352], [7.015, 9.534, 24.824], [5.72, 7.782, 24.454], [0.468, 4.278, 24.454], [4.242, 0.784, 23.068], [1.715, 7.783, 22.866], [0.468, 7.779, 24.453], [3.374, 8.55, 16.091], [3.639, 1.005, 19.01], [0.471, 0.779, 24.455], [8.383, 9.532, 23.352], [8.722, 4.258, 19.274], [3.339, 6.093, 21.269], [9.495, 0.78, 23.067], [2.406, 2.66, 19.36], [6.965, 7.779, 22.866], [3.451, 2.502, 21.202], [1.766, 9.531, 24.825], [5.851, 9.367, 20.436], [7.017, 6.034, 24.826], [4.364, 5.485, 15.892], [5.842, 7.148, 18.261], [4.902, 4.3, 20.852], [3.527, 9.586, 21.246], [0.982, 4.168, 19.623], [9.943, 7.72, 20.653], [9.936, 4.421, 20.874], [3.131, 6.035, 23.352], [5.718, 0.782, 24.454], [4.574, 9.532, 24.879], [7.013, 2.531, 24.824], [2.028, 5.96, 19.624], [7.508, 9.733, 19.394], [9.826, 6.03, 24.877], [1.715, 4.282, 22.869], [0.923, 1.452, 19.834], [8.382, 2.529, 23.353], [8.382, 6.03, 23.352], [4.572, 2.535, 24.88], [8.573, 9.554, 21.229], [0.521, 9.399, 20.715], [5.828, 6.178, 20.783], [9.493, 4.278, 23.068], [8.792, 0.824, 19.341], [3.132, 2.534, 23.352], [6.965, 0.781, 22.868], [8.9, 2.553, 21.254], [5.717, 4.283, 24.455], [7.455, 2.55, 19.666], [6.962, 4.284, 22.869], [7.847, 6.02, 17.323], [1.715, 0.784, 22.867], [9.493, 7.781, 23.065], [4.546, 7.824, 20.784], [8.639, 7.838, 15.622], [8.555, 5.991, 21.146], [4.753, 0.758, 20.658], [2.458, 5.771, 17.466], [4.244, 7.784, 23.065], [9.825, 9.53, 24.879], [10.061, 0.618, 20.945], [8.359, 7.837, 19.264], [4.106, 7.042, 17.167], [0.826, 8.194, 16.083], [4.054, 2.889, 15.497], [2.208, 3.063, 17.381], [8.049, 2.772, 15.069], [3.578, 4.393, 19.398], [3.395, 7.608, 19.126], [2.04, 0.273, 15.924], [5.968, 2.48, 21.061], [2.574, 8.737, 13.44], [0.552, 7.246, 18.994], [1.718, 9.618, 18.502], [8.794, 6.071, 10.095], [4.397, 6.524, 13.428], [1.704, 9.295, 15.052], [7.127, 9.407, 17.377], [8.063, 4.668, 14.43], [0.116, 9.865, 14.135], [6.235, 4.158, 19.248], [7.267, 7.682, 16.679], [3.013, 4.16, 16.133], [10.274, 5.701, 16.44], [6.606, 4.757, 12.244], [1.867, 4.592, 14.887], [4.998, 0.824, 16.655], [9.635, 3.127, 15.693]]}, "structure_after_r2SCAN": {"cell_angstrom": [10.5, 10.5, 30.0], "elements": "Si Si O O O O Si Si O Si Si Si O O Si O O O O O Si Si Si O Si Si O O Si Si O Si O O O O O Si Si O O O O O O O O O O O Si O Si O O O Si O O O Si O O O O O O O O Si Si O O O O O O O O Hf Hf O Hf Hf O O Hf O O Hf Hf O O O Hf O O O O O O O Hf O O Hf Hf Hf Hf O O Hf Hf O O O Hf Hf O O O O O O Hf O O Hf Hf O O O O Hf O O Hf O O O Hf O Hf O O O W O O O O O O Ba O Ba W O O O O W W Ba O O Ba O", "tags": "010100010111011111010101011000001110111100011011101101011010000110011010122222112222222112211212121211111112222112212221112122121212211111221111111111111111111111111111", "positions_angstrom": [[0.085, 1.847, 6.191], [0.264, 9.639, 9.633], [5.733, 1.923, 8.854], [9.957, 3.723, 9.814], [9.48, 2.924, 5.56], [9.494, 8.159, 6.131], [8.336, 3.964, 6.187], [0.872, 1.325, 11.518], [6.788, 7.422, 5.902], [9.896, 5.11, 10.655], [6.776, 1.393, 9.937], [2.488, 9.252, 11.706], [6.843, 3.628, 5.612], [2.975, 5.192, 10.722], [5.236, 9.233, 10.643], [4.265, 3.464, 12.191], [5.676, 8.686, 12.191], [9.936, 1.302, 12.331], [8.656, 5.58, 6.083], [8.162, 9.638, 12.686], [0.212, 9.227, 6.482], [2.208, 6.616, 10.248], [4.4, 2.756, 8.459], [7.742, 6.94, 12.985], [8.275, 7.118, 6.563], [8.457, 7.595, 9.688], [0.44, 0.721, 10.03], [4.267, 8.167, 5.12], [3.259, 9.254, 5.87], [3.869, 7.798, 8.238], [1.657, 8.867, 5.759], [5.261, 3.991, 5.874], [6.904, 2.711, 16.602], [7.258, 7.946, 10.679], [1.886, 0.296, 12.209], [4.216, 2.88, 5.248], [6.289, 2.709, 13.863], [7.936, 5.31, 12.892], [7.289, 8.344, 12.259], [3.532, 2.979, 9.74], [1.594, 2.156, 5.642], [10.28, 0.24, 5.995], [2.362, 7.375, 8.666], [4.905, 8.126, 9.468], [0.703, 6.057, 10.484], [8.092, 7.309, 8.184], [8.302, 1.636, 9.383], [1.645, 2.809, 11.491], [6.533, 2.232, 11.303], [3.715, 9.208, 7.441], [5.885, 3.215, 12.4], [6.35, 10.345, 10.19], [5.203, 6.975, 5.799], [5.86, 7.935, 14.866], [8.313, 3.641, 7.768], [8.401, 1.148, 14.438], [9.214, 0.226, 13.35], [0.012, 2.103, 7.793], [9.352, 8.91, 9.932], [4.516, 6.73, 7.239], [3.172, 1.799, 5.919], [5.078, 5.465, 5.174], [3.427, 1.845, 7.53], [1.243, 8.906, 10.66], [9.342, 4.862, 12.18], [3.462, 0.288, 5.363], [4.916, 3.97, 7.486], [2.96, 7.551, 11.336], [3.825, 9.93, 11.005], [9.313, 2.744, 8.661], [3.032, 3.606, 11.105], [0.502, 9.185, 8.101], [5.493, 1.341, 18.683], [3.316, 4.718, 22.641], [0.84, 2.962, 24.399], [3.649, 6.467, 24.453], [8.899, 2.96, 24.454], [0.84, 6.465, 24.4], [-0.25, 6.507, 20.779], [6.577, 6.309, 18.884], [2.206, 9.964, 22.926], [6.089, 9.966, 24.398], [4.794, 8.213, 24.028], [-0.458, 4.71, 24.029], [3.316, 1.215, 22.642], [0.788, 8.215, 22.44], [-0.459, 8.211, 24.027], [3.31, 9.147, 15.813], [2.88, 1.439, 18.628], [-0.455, 1.211, 24.029], [7.457, 9.963, 22.926], [8.003, 4.68, 18.827], [2.532, 6.532, 20.891], [8.569, 1.212, 22.641], [1.646, 3.082, 18.983], [6.039, 8.211, 22.44], [2.661, 2.922, 20.807], [0.84, 9.963, 24.399], [5.043, 9.764, 20.003], [6.09, 6.466, 24.4], [3.793, 6.017, 15.659], [5.229, 7.56, 17.72], [4.179, 4.704, 20.456], [2.707, 10.026, 20.838], [0.222, 4.601, 19.209], [9.148, 8.137, 20.234], [9.145, 4.832, 20.463], [2.205, 6.467, 22.926], [4.791, 1.214, 24.028], [3.648, 9.964, 24.453], [6.086, 2.963, 24.398], [1.278, 6.375, 19.268], [6.713, 10.142, 18.962], [8.899, 6.461, 24.451], [0.789, 4.714, 22.443], [0.135, 1.909, 19.49], [7.456, 2.961, 22.927], [7.456, 6.462, 22.926], [3.646, 2.967, 24.454], [7.732, 9.971, 20.814], [-0.315, 9.83, 20.316], [5.031, 6.612, 20.275], [8.566, 4.71, 22.642], [8.041, 1.201, 18.903], [2.206, 2.966, 22.926], [6.038, 1.213, 22.442], [8.061, 2.979, 20.811], [4.791, 4.715, 24.03], [6.717, 2.952, 19.115], [6.036, 4.715, 22.443], [7.247, 6.402, 16.889], [0.789, 1.216, 22.441], [8.567, 8.213, 22.639], [3.781, 8.26, 20.506], [8.457, 8.423, 15.678], [7.739, 6.401, 20.714], [3.987, 1.179, 20.258], [1.809, 6.135, 17.145], [3.317, 8.216, 22.639], [8.899, 9.961, 24.453], [9.236, 1.05, 20.551], [7.614, 8.253, 18.797], [3.429, 7.516, 16.927], [0.859, 8.437, 15.966], [3.627, 3.47, 15.179], [1.622, 3.45, 16.976], [7.895, 2.844, 15.145], [2.83, 4.808, 19.045], [2.688, 8.033, 18.796], [1.72, 0.642, 15.519], [5.211, 2.905, 20.569], [2.49, 8.752, 13.325], [-0.179, 7.676, 18.606], [1.004, 10.099, 18.216], [8.772, 6.082, 10.101], [4.372, 6.455, 13.224], [1.589, 9.541, 14.814], [6.401, 9.841, 16.948], [7.958, 4.671, 14.381], [-0.081, 9.829, 13.942], [5.486, 4.58, 18.787], [6.848, 8.131, 16.297], [2.455, 4.622, 15.834], [9.763, 6.137, 16.249], [6.569, 4.72, 12.184], [1.347, 5.001, 14.542], [4.391, 1.217, 16.217], [9.423, 3.242, 15.832]]}, "run_times": ["melt and quench of 2 cells with the learned potential PET-MAD, 64 runs (168 atoms): 2,217 to 6,016 s each on 4 vCPUs (AMD EPYC, Intel Xeon).", "r²SCAN relaxation, 128 runs (168 atoms): 144 to 1,282 s each on 16 vCPUs (AMD EPYC, Intel Xeon).", "HSE06 single point, 4 runs (168 atoms): 447 to 1,241 s each on 16 vCPUs (AMD EPYC, Intel Xeon)."]}